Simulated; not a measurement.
{"material": "amorphous Ca₀.₇Si₀.₃O₁.₃ on 4H-SiC", "family": "amorphous insulators on GaN and silicon carbide", "design": {"channel": "4H-SiC", "host": "Ca", "guest": "Si", "share": 0.3, "nitrogen": 0}, "what": "band alignment of amorphous Ca₀.₇Si₀.₃O₁.₃ on 4H-SiC(0001)", "method": "The line-up is the mean of 10 stacks in r²SCAN, and the insulator's edges are the median of 6 vibrating cells in dielectric-dependent PBE0. All were quenched with the learned potential PET-MAD. The channel's edges are HSE06's, with spin–orbit coupling. The code is our DFT code, but for the channel's lattice and spin–orbit shift and the permittivity, which are VASP's. The interfaces are abrupt, with no interlayer. A stack has a gap if r²SCAN gives it over 0.3 eV at its one k-point. The others are averaged in, and the barriers are unsound if they are the majority. VASP is version 6.6.1, in our patched build r9 for the channel, and our patched build r10 for the permittivity. Stacks and cells of the glass are tested by their structures, with limits of our own, and those that fail are left out of the means. A stack fails if no chain of bonds leads through its insulator, if it holds a molecule of N₂, or if it partly crystallised. A cell of the glass fails for either of the last two reasons, and also counts as partly crystallised if neighbouring cations' bond-order vectors q₆ overlap by over 0.5 on average. One with a bond between two anions is also run in r²SCAN on 2×2×2 k-points, and fails unless it has a gap of at least 0.5 eV there. Any that fail several tests are counted under only one. The method's own check against measurements was made without these tests. PET-MAD gives forces in two ways, as the gradient of its energy and by a quicker direct prediction, which needn't agree with it. The glass alone was quenched with the gradient. The stacks, and the glasses in the method's own check against measurements, were quenched with the direct forces. On average, the middles of the stacks' films are 80% as dense as the glass. The optical permittivity is from r²SCAN in VASP.", "check_against_measurements": {"summary": "Barriers for holes were compared with 18 photoemission values from three groups, mostly of simple oxides on GaN. A change of insulator within one group's values was 0.63 eV off, against 1.03 eV for predicting no change, but among the metal oxides alone it was hardly better than predicting no change. Barriers for electrons failed the same check (1.6 eV off, no better than no change), and oxynitrides, the interface's own dipole and the other properties are unchecked.", "properties": {"barrier for holes": {"bar": "missed, with an error in a change of 0.63 eV, where 0.5 was allowed and predicting no change gives 1.03", "least_change_taken_as_resolved": "0.65 eV"}}, "failed": {"barrier for electrons": "an error in a change of 1.63 eV, against a bar of 0.50 and 1.60 for predicting no change"}}, "known_limit": "Against 12 measured cases on GaN and SiC, ten of this method's conduction edges were within about 0.8 eV, as often high as low. MgO's was about 3 eV too low, and that of an oxide of Al and Ti 1.5 eV too high. So a change in the barrier for electrons between insulators was no better than predicting none.", "caveats": ["By our own rule, a cell is partly crystallised if its cations' strongest Bragg peak is over half a perfect crystal's. Glassy ones have 0.15 to 0.4 of it, and some lie between.", "The hybrid's gaps of these glasses can miss those of real films by about 2 eV either way. Silica's is 9.9 eV against a measured 8.9 (Afanas'ev and Stesmans, 2000), and MgO's barriers on GaN are 2.3 eV for holes and 0.1 for electrons, against a measured 1.2 and 2.8 (Supardan and colleagues, 2019)."], "percent_of_stacks_with_a_gap": 100.0, "channel_gap_ev": 3.137, "values": {"electron_barrier_ev": 0.747, "hole_barrier_ev": 2.56, "insulator_gap_ev": 6.445, "density_g_cm3": 2.873, "optical_permittivity": 2.85}, "standard_errors_of_sampling": {"electron_barrier_ev": 0.265, "hole_barrier_ev": 0.27, "insulator_gap_ev": 0.13, "density_g_cm3": 0.023, "optical_permittivity": 0.016}, "tests_of_the_structures": {"stacks": {"calculated": 10, "passed": 10}, "cells_of_the_glass": {"calculated": 6, "passed": 6}}, "definitions": "The barrier for holes is the channel's valence edge less the insulator's, and that for electrons is the insulator's conduction edge less the channel's. By our own rule, the glass's valence edge passes over one filled level for every 20 anions, which in oxides usually puts it 0.2 to 0.7 eV under the highest, and with nitrogen can put it further. Its conduction edge passes over up to as many empty levels that are spread over fewer than ten atoms.", "run_times": ["r²SCAN and HSE06 on the channel's crystal in our DFT code (8 atoms): 8 s on 16 vCPUs (Intel Xeon).", "melt and quench of the insulator on the channel with PET-MAD, 10 runs (286 atoms): 1,380 to 2,929 s each on 16 vCPUs (AMD EPYC).", "r²SCAN relaxation of the stack in our DFT code, 10 runs (382 atoms): 188 to 644 s each on 16 vCPUs (AMD EPYC, Intel Xeon).", "melt, quench and vibrations of the glass with PET-MAD, on its energy's gradient, 6 runs (115 atoms): 4,352 to 6,070 s each on 4 vCPUs (AMD EPYC).", "r²SCAN relaxation of the glass in our DFT code, 6 runs (115 atoms): 104 to 885 s each on 16 vCPUs (AMD EPYC, Intel Xeon).", "levels of the glass in our DFT code, once with HSE06 and twice with dielectric-dependent PBE0, 6 runs (115 atoms): 193 to 770 s each on 16 vCPUs (AMD EPYC, Intel Xeon)."]}